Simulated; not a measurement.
{"material": "amorphous Ge₀.₆Zr₀.₄O₂ on GaN", "family": "amorphous insulators on GaN and silicon carbide", "design": {"channel": "GaN", "host": "Ge", "guest": "Zr", "share": 0.4, "nitrogen": 0}, "what": "one periodic stack of amorphous Ge₀.₆Zr₀.₄O₂ and GaN(0001), with two interfaces", "formula": "Ga120Zr15Ge23H18N120O85", "method": "Quenched from the melt with the learned potential PET-MAD, and partly relaxed in r²SCAN with the channel's inner planes held. The barriers use this stack's line-up, HSE06 edges for the channel, and dielectric-dependent PBE0 edges for the vibrating glass. The channel is two mirrored halves, whose backs are capped with hydrogen and face each other across a gap.", "check_against_measurements": {"summary": "Barriers for holes were compared with 18 photoemission values from three groups, mostly of simple oxides on GaN. A change of insulator within one group's values was 0.63 eV off, against 1.03 eV for predicting no change, but among the metal oxides alone it was hardly better than predicting no change. Barriers for electrons failed the same check (1.6 eV off, no better than no change), and oxynitrides, the interface's own dipole and the other properties are unchecked.", "properties": {"barrier for holes": {"bar": "missed, with an error in a change of 0.63 eV, where 0.5 was allowed and predicting no change gives 1.03", "least_change_taken_as_resolved": "0.65 eV"}}, "failed": {"barrier for electrons": "an error in a change of 1.63 eV, against a bar of 0.50 and 1.60 for predicting no change"}}, "known_limit": "Against 12 measured cases on GaN and SiC, ten of this method's conduction edges were within about 0.8 eV, as often high as low. MgO's was about 3 eV too low, and that of an oxide of Al and Ti 1.5 eV too high. So a change in the barrier for electrons between insulators was no better than predicting none.", "caveats": ["By our own rule, a cell is partly crystallised if its cations' strongest Bragg peak is over half a perfect crystal's. Glassy ones have 0.15 to 0.4 of it, and some lie between.", "The hybrid's gaps of these glasses can miss those of real films by about 2 eV either way. Silica's is 9.9 eV against a measured 8.9 (Afanas'ev and Stesmans, 2000), and MgO's barriers on GaN are 2.3 eV for holes and 0.1 for electrons, against a measured 1.2 and 2.8 (Supardan and colleagues, 2019)."], "quench_ps": 13.8, "partly_crystallised": false, "strongest_bragg_peak_of_the_cations": 0.25, "barriers_ev": {"electrons": 1.736, "holes": 1.444}, "r2scan_gap_at_one_k_point_ev": 2.27, "largest_force_left_ev_angstrom": 0.087, "structure_from_learned_potential": {"lattice_angstrom": [[9.567, 5.524, 0.0], [-9.567, 5.524, 0.0], [0.0, 0.0, 46.726]], "sites_fractional": [["Ga", 0.0016, 0.5028, 0.6017], ["Ga", 0.1682, 0.8325, 0.5962], ["Ga", 0.0052, 0.0009, 0.5989], ["Ga", 0.1645, 0.3308, 0.5995], ["Ga", 0.3366, 0.6631, 0.6031], ["Ga", 0.335, 0.1677, 0.5964], ["Ga", 0.5022, 0.4966, 0.6028], ["Ga", 0.6712, 0.8388, 0.6029], ["Ga", 0.4978, 0.9973, 0.6003], ["Ga", 0.6692, 0.3351, 0.5999], ["Ga", 0.8365, 0.6674, 0.6003], ["Ga", 0.8323, 0.1667, 0.6002], ["N", 0.173, 0.6656, 0.5868], ["N", 0.3349, 0.9986, 0.5848], ["N", 0.1681, 0.1689, 0.585], ["N", 0.3359, 0.4972, 0.588], ["N", 0.5013, 0.8314, 0.5879], ["N", 0.5037, 0.3367, 0.586], ["N", 0.6667, 0.6678, 0.5892], ["N", 0.8361, 0.0005, 0.5868], ["N", 0.6635, 0.1645, 0.587], ["N", 0.8368, 0.5016, 0.586], ["N", 0.001, 0.8333, 0.5852], ["N", 0.9995, 0.3357, 0.5872], ["Ga", 0.1679, 0.6653, 0.5451], ["Ga", 0.3341, 0.9997, 0.5437], ["Ga", 0.1663, 0.167, 0.544], ["Ga", 0.3343, 0.4999, 0.5457], ["Ga", 0.4999, 0.8326, 0.5458], ["Ga", 0.5014, 0.3351, 0.5446], ["Ga", 0.6663, 0.667, 0.5462], ["Ga", 0.8331, 0.9996, 0.5452], ["Ga", 0.6659, 0.1663, 0.5451], ["Ga", 0.8344, 0.5005, 0.5449], ["Ga", 0.9995, 0.8333, 0.5441], ["Ga", 0.9998, 0.334, 0.5453], ["N", 0.0, 0.5, 0.5312], ["N", 0.1667, 0.8333, 0.5312], ["N", 0.0, 0.0, 0.5312], ["N", 0.1667, 0.3333, 0.5312], ["N", 0.3333, 0.6667, 0.5312], ["N", 0.3333, 0.1667, 0.5312], ["N", 0.5, 0.5, 0.5312], ["N", 0.6667, 0.8333, 0.5312], ["N", 0.5, 0.0, 0.5312], ["N", 0.6667, 0.3333, 0.5312], ["N", 0.8333, 0.6667, 0.5312], ["N", 0.8333, 0.1667, 0.5312], ["Ga", 0.0, 0.5, 0.4893], ["Ga", 0.1667, 0.8333, 0.4893], ["Ga", 0.0, 0.0, 0.4893], ["Ga", 0.1667, 0.3333, 0.4893], ["Ga", 0.3333, 0.6667, 0.4893], ["Ga", 0.3333, 0.1667, 0.4893], ["Ga", 0.5, 0.5, 0.4893], ["Ga", 0.6667, 0.8333, 0.4893], ["Ga", 0.5, 0.0, 0.4893], ["Ga", 0.6667, 0.3333, 0.4893], ["Ga", 0.8333, 0.6667, 0.4893], ["Ga", 0.8333, 0.1667, 0.4893], ["N", 0.1667, 0.6667, 0.4756], ["N", 0.3333, 1.0, 0.4756], ["N", 0.1667, 0.1667, 0.4756], ["N", 0.3333, 0.5, 0.4756], ["N", 0.5, 0.8333, 0.4756], ["N", 0.5, 0.3333, 0.4756], ["N", 0.6667, 0.6667, 0.4756], ["N", 0.8333, 1.0, 0.4756], ["N", 0.6667, 0.1667, 0.4756], ["N", 0.8333, 0.5, 0.4756], ["N", 0.0, 0.8333, 0.4756], ["N", 1.0, 0.3333, 0.4756], ["Ga", 0.1667, 0.6667, 0.4337], ["Ga", 0.3333, 1.0, 0.4337], ["Ga", 0.1667, 0.1667, 0.4337], ["Ga", 0.3333, 0.5, 0.4337], ["Ga", 0.5, 0.8333, 0.4337], ["Ga", 0.5, 0.3333, 0.4337], ["Ga", 0.6667, 0.6667, 0.4337], ["Ga", 0.8333, 1.0, 0.4337], ["Ga", 0.6667, 0.1667, 0.4337], ["Ga", 0.8333, 0.5, 0.4337], ["Ga", 0.0, 0.8333, 0.4337], ["Ga", 1.0, 0.3333, 0.4337], ["N", 0.0, 0.5, 0.42], ["N", 0.1667, 0.8333, 0.42], ["N", 0.0, 0.0, 0.42], ["N", 0.1667, 0.3333, 0.42], ["N", 0.3333, 0.6667, 0.42], ["N", 0.3333, 0.1667, 0.42], ["N", 0.5, 0.5, 0.42], ["N", 0.6667, 0.8333, 0.42], ["N", 0.5, 0.0, 0.42], ["N", 0.6667, 0.3333, 0.42], ["N", 0.8333, 0.6667, 0.42], ["N", 0.8333, 0.1667, 0.42], ["Ga", 0.0, 0.5, 0.3781], ["Ga", 0.1667, 0.8333, 0.3781], ["Ga", 0.0, 0.0, 0.3781], ["Ga", 0.1667, 0.3333, 0.3781], ["Ga", 0.3333, 0.6667, 0.3781], ["Ga", 0.3333, 0.1667, 0.3781], ["Ga", 0.5, 0.5, 0.3781], ["Ga", 0.6667, 0.8333, 0.3781], ["Ga", 0.5, 0.0, 0.3781], ["Ga", 0.6667, 0.3333, 0.3781], ["Ga", 0.8333, 0.6667, 0.3781], ["Ga", 0.8333, 0.1667, 0.3781], ["N", 0.1667, 0.6667, 0.3644], ["N", 0.3333, 1.0, 0.3644], ["N", 0.1667, 0.1667, 0.3644], ["N", 0.3333, 0.5, 0.3644], ["N", 0.5, 0.8333, 0.3644], ["N", 0.5, 0.3333, 0.3644], ["N", 0.6667, 0.6667, 0.3644], ["N", 0.8333, 1.0, 0.3644], ["N", 0.6667, 0.1667, 0.3644], ["N", 0.8333, 0.5, 0.3644], ["N", 0.0, 0.8333, 0.3644], ["N", 1.0, 0.3333, 0.3644], ["H", 0.3333, 1.0, 0.3426], ["H", 0.1667, 0.1667, 0.3426], ["H", 0.3333, 0.5, 0.3426], ["H", 0.5, 0.8333, 0.3426], ["H", 0.6667, 0.6667, 0.3426], ["H", 0.6667, 0.1667, 0.3426], ["H", 0.8333, 0.5, 0.3426], ["H", 0.0, 0.8333, 0.3426], ["H", 1.0, 0.3333, 0.3426], ["Ga", 0.9956, 0.5033, 0.0003], ["Ga", 0.1674, 0.8326, 0.0036], ["Ga", 0.0003, 0.0015, 0.9996], ["Ga", 0.1719, 0.3326, 0.9985], ["Ga", 0.332, 0.6655, 0.0023], ["Ga", 0.3309, 0.164, 0.0014], ["Ga", 0.4988, 0.5004, 0.0012], ["Ga", 0.6725, 0.8369, 0.9988], ["Ga", 0.4976, 0.0033, 0.0006], ["Ga", 0.6691, 0.3348, 0.0004], ["Ga", 0.8298, 0.6653, 0.0013], ["Ga", 0.83, 0.1632, 0.999], ["N", 0.164, 0.6633, 0.0156], ["N", 0.3329, 0.0003, 0.0157], ["N", 0.1651, 0.1667, 0.0144], ["N", 0.3316, 0.4979, 0.0145], ["N", 0.5028, 0.836, 0.0121], ["N", 0.5, 0.3325, 0.0131], ["N", 0.6647, 0.6687, 0.0145], ["N", 0.8346, 0.0014, 0.0138], ["N", 0.6674, 0.1673, 0.0141], ["N", 0.8316, 0.5006, 0.015], ["N", 0.998, 0.8336, 0.0133], ["N", 0.0007, 0.3339, 0.0104], ["Ga", 0.166, 0.6656, 0.0565], ["Ga", 0.3339, 0.0005, 0.0566], ["Ga", 0.1662, 0.1668, 0.0556], ["Ga", 0.3327, 0.4989, 0.0559], ["Ga", 0.5013, 0.8341, 0.055], ["Ga", 0.5003, 0.3332, 0.0554], ["Ga", 0.6663, 0.6674, 0.0558], ["Ga", 0.8334, 0.0001, 0.0554], ["Ga", 0.6672, 0.1669, 0.0555], ["Ga", 0.8333, 0.5, 0.0561], ["Ga", 0.9993, 0.8337, 0.0556], ["Ga", 0.0005, 0.3333, 0.0543], ["N", 0.0, 0.5, 0.0693], ["N", 0.1667, 0.8333, 0.0693], ["N", 0.0, 0.0, 0.0693], ["N", 0.1667, 0.3333, 0.0693], ["N", 0.3333, 0.6667, 0.0693], ["N", 0.3333, 0.1667, 0.0693], ["N", 0.5, 0.5, 0.0693], ["N", 0.6667, 0.8333, 0.0693], ["N", 0.5, 0.0, 0.0693], ["N", 0.6667, 0.3333, 0.0693], ["N", 0.8333, 0.6667, 0.0693], ["N", 0.8333, 0.1667, 0.0693], ["Ga", 0.0, 0.5, 0.1112], ["Ga", 0.1667, 0.8333, 0.1112], ["Ga", 0.0, 0.0, 0.1112], ["Ga", 0.1667, 0.3333, 0.1112], ["Ga", 0.3333, 0.6667, 0.1112], ["Ga", 0.3333, 0.1667, 0.1112], ["Ga", 0.5, 0.5, 0.1112], ["Ga", 0.6667, 0.8333, 0.1112], ["Ga", 0.5, 0.0, 0.1112], ["Ga", 0.6667, 0.3333, 0.1112], ["Ga", 0.8333, 0.6667, 0.1112], ["Ga", 0.8333, 0.1667, 0.1112], ["N", 0.1667, 0.6667, 0.1249], ["N", 0.3333, 1.0, 0.1249], ["N", 0.1667, 0.1667, 0.1249], ["N", 0.3333, 0.5, 0.1249], ["N", 0.5, 0.8333, 0.1249], ["N", 0.5, 0.3333, 0.1249], ["N", 0.6667, 0.6667, 0.1249], ["N", 0.8333, 1.0, 0.1249], ["N", 0.6667, 0.1667, 0.1249], ["N", 0.8333, 0.5, 0.1249], ["N", 0.0, 0.8333, 0.1249], ["N", 1.0, 0.3333, 0.1249], ["Ga", 0.1667, 0.6667, 0.1667], ["Ga", 0.3333, 1.0, 0.1667], ["Ga", 0.1667, 0.1667, 0.1667], ["Ga", 0.3333, 0.5, 0.1667], ["Ga", 0.5, 0.8333, 0.1667], ["Ga", 0.5, 0.3333, 0.1667], ["Ga", 0.6667, 0.6667, 0.1667], ["Ga", 0.8333, 1.0, 0.1667], ["Ga", 0.6667, 0.1667, 0.1667], ["Ga", 0.8333, 0.5, 0.1667], ["Ga", 0.0, 0.8333, 0.1667], ["Ga", 1.0, 0.3333, 0.1667], ["N", 0.0, 0.5, 0.1804], ["N", 0.1667, 0.8333, 0.1804], ["N", 0.0, 0.0, 0.1804], ["N", 0.1667, 0.3333, 0.1804], ["N", 0.3333, 0.6667, 0.1804], ["N", 0.3333, 0.1667, 0.1804], ["N", 0.5, 0.5, 0.1804], ["N", 0.6667, 0.8333, 0.1804], ["N", 0.5, 0.0, 0.1804], ["N", 0.6667, 0.3333, 0.1804], ["N", 0.8333, 0.6667, 0.1804], ["N", 0.8333, 0.1667, 0.1804], ["Ga", 0.0, 0.5, 0.2223], ["Ga", 0.1667, 0.8333, 0.2223], ["Ga", 0.0, 0.0, 0.2223], ["Ga", 0.1667, 0.3333, 0.2223], ["Ga", 0.3333, 0.6667, 0.2223], ["Ga", 0.3333, 0.1667, 0.2223], ["Ga", 0.5, 0.5, 0.2223], ["Ga", 0.6667, 0.8333, 0.2223], ["Ga", 0.5, 0.0, 0.2223], ["Ga", 0.6667, 0.3333, 0.2223], ["Ga", 0.8333, 0.6667, 0.2223], ["Ga", 0.8333, 0.1667, 0.2223], ["N", 0.1667, 0.6667, 0.236], ["N", 0.3333, 1.0, 0.236], ["N", 0.1667, 0.1667, 0.236], ["N", 0.3333, 0.5, 0.236], ["N", 0.5, 0.8333, 0.236], ["N", 0.5, 0.3333, 0.236], ["N", 0.6667, 0.6667, 0.236], ["N", 0.8333, 1.0, 0.236], ["N", 0.6667, 0.1667, 0.236], ["N", 0.8333, 0.5, 0.236], ["N", 0.0, 0.8333, 0.236], ["N", 1.0, 0.3333, 0.236], ["H", 0.3333, 1.0, 0.2579], ["H", 0.1667, 0.1667, 0.2579], ["H", 0.3333, 0.5, 0.2579], ["H", 0.5, 0.8333, 0.2579], ["H", 0.6667, 0.6667, 0.2579], ["H", 0.6667, 0.1667, 0.2579], ["H", 0.8333, 0.5, 0.2579], ["H", 0.0, 0.8333, 0.2579], ["H", 1.0, 0.3333, 0.2579], ["O", 0.2286, 0.697, 0.7872], ["O", 0.7032, 0.3424, 0.9614], ["O", 0.7019, 0.3714, 0.7572], ["O", 0.4489, 0.9635, 0.6402], ["Zr", 0.4285, 0.7819, 0.7734], ["O", 0.8751, 0.0132, 0.7461], ["Zr", 0.3213, 0.4665, 0.6702], ["Ge", 0.3618, 0.2327, 0.7038], ["O", 0.3411, 0.6055, 0.8844], ["O", 0.8128, 0.9046, 0.8918], ["O", 0.4836, 0.0317, 0.9083], ["O", 0.6713, 0.8733, 0.642], ["O", 0.208, 0.772, 0.9164], ["O", 0.2962, 0.1286, 0.963], ["Zr", 0.8065, 0.5127, 0.93], ["O", 0.6949, 0.6062, 0.9134], ["Ge", 0.4784, 0.5993, 0.729], ["Zr", 0.2397, 0.9034, 0.7191], ["O", 0.6928, 0.3637, 0.6381], ["O", 0.0852, 0.9225, 0.7357], ["O", 0.1815, 0.2578, 0.8491], ["O", 0.9329, 0.5119, 0.7934], ["O", 0.8133, 0.7849, 0.7153], ["Ge", 0.0996, 0.5769, 0.8086], ["Zr", 0.3184, 0.4999, 0.9292], ["O", 0.7342, 0.3914, 0.8537], ["O", 0.2166, 0.3241, 0.9591], ["Zr", 0.8505, 0.3416, 0.8788], ["Ge", 0.0802, 0.1533, 0.6592], ["O", 0.8483, 0.2026, 0.7798], ["O", 0.4344, 0.2878, 0.7765], ["O", 0.365, 0.9143, 0.7508], ["O", 0.0356, 0.0118, 0.6375], ["Zr", 0.3079, 0.9759, 0.9343], ["O", 0.4998, 0.4695, 0.6441], ["O", 0.6988, 0.3287, 0.909], ["Zr", 0.428, 0.0983, 0.7757], ["O", 0.1394, 0.4388, 0.8122], ["O", 0.3609, 0.6428, 0.6422], ["Ge", 0.3176, 0.003, 0.6509], ["Zr", 0.1738, 0.6393, 0.8804], ["O", 0.9459, 0.5395, 0.8993], ["O", 0.2967, 0.6375, 0.9638], ["O", 0.6399, 0.9896, 0.6869], ["O", 0.1515, 0.5212, 0.9227], ["O", 0.992, 0.9277, 0.8452], ["O", 0.5054, 0.2622, 0.683], ["O", 0.0805, 0.6268, 0.8426], ["Ge", 0.4797, 0.9543, 0.8743], ["O", 0.9183, 0.8382, 0.7816], ["O", 0.5948, 0.1077, 0.8544], ["O", 0.359, 0.1259, 0.7321], ["O", 0.1684, 0.8409, 0.6372], ["Zr", 0.7187, 0.107, 0.8119], ["O", 0.209, 0.0586, 0.9152], ["Ge", 0.1596, 0.6553, 0.9467], ["O", 0.4033, 0.4163, 0.7092], ["Zr", 0.8653, 0.0402, 0.9261], ["Zr", 0.0703, 0.9752, 0.806], ["O", 0.488, 0.0375, 0.962], ["O", 0.7175, 0.5219, 0.6887], ["O", 0.0281, 0.5468, 0.6401], ["Zr", 0.5472, 0.6821, 0.8825], ["O", 0.3127, 0.8411, 0.8642], ["O", 0.9952, 0.4478, 0.7371], ["O", 0.7927, 0.1588, 0.9055], ["Ge", 0.1467, 0.4401, 0.7306], ["O", 0.5144, 0.6817, 0.9246], ["O", 0.0192, 0.7176, 0.6892], ["O", 0.5462, 0.7711, 0.7433], ["O", 0.3175, 0.8132, 0.6919], ["O", 0.7158, 0.8394, 0.9592], ["O", 0.0685, 0.4154, 0.8732], ["O", 0.0535, 0.1783, 0.9166], ["O", 0.9007, 0.6303, 0.741], ["O", 0.1927, 0.8219, 0.9652], ["O", 0.8674, 0.6875, 0.639], ["O", 0.1087, 0.2778, 0.7437], ["Ge", 0.0733, 0.3298, 0.8417], ["O", 0.1732, 0.4603, 0.694], ["Ge", 0.0137, 0.6865, 0.6521], ["O", 0.4687, 0.5079, 0.8499], ["O", 0.4185, 0.2325, 0.8558], ["Ge", 0.1664, 0.1522, 0.9411], ["Ge", 0.8289, 0.9006, 0.8541], ["O", 0.65, 0.5234, 0.8036], ["Ge", 0.7734, 0.035, 0.6626], ["O", 0.4986, 0.6917, 0.8041], ["Ge", 0.8851, 0.4816, 0.7578], ["Ge", 0.5911, 0.4348, 0.77], ["Ge", 0.65, 0.665, 0.9454], ["Ge", 0.6065, 0.4098, 0.662], ["O", 0.1587, 0.3177, 0.6396], ["O", 0.3569, 0.379, 0.9012], ["O", 0.5381, 0.9771, 0.7916], ["Zr", 0.6584, 0.1685, 0.9362], ["O", 0.2253, 0.235, 0.6825], ["O", 0.5969, 0.564, 0.7478], ["O", 0.2658, 0.0246, 0.6843], ["O", 0.5724, 0.8661, 0.8747], ["O", 0.0064, 0.0288, 0.9602], ["O", 0.4738, 0.6491, 0.6921], ["O", 0.9875, 0.5509, 0.9612], ["Ge", 0.8531, 0.6554, 0.7067], ["Ge", 0.5804, 0.6143, 0.82], ["O", 0.498, 0.5239, 0.9622], ["O", 0.0546, 0.1376, 0.7954], ["Ge", 0.9724, 0.1648, 0.7659], ["O", 0.8272, 0.1721, 0.6387], ["O", 0.3437, 0.1536, 0.6347], ["Zr", 0.4725, 0.8163, 0.672], ["O", 0.699, 0.718, 0.8485], ["O", 0.7903, 0.6407, 0.9627], ["O", 0.769, 0.9745, 0.829], ["O", 0.264, 0.0133, 0.7993], ["O", 0.5952, 0.2185, 0.807], ["Ge", 0.9156, 0.88, 0.745], ["O", 0.8869, 0.2424, 0.8417], ["Ge", 0.3482, 0.3396, 0.8647], ["O", 0.3105, 0.5613, 0.746], ["O", 0.9329, 0.092, 0.6812], ["O", 0.7934, 0.1269, 0.9599], ["Ge", 0.5763, 0.2565, 0.8423]]}, "structure_after_r2scan": {"lattice_angstrom": [[9.567, 5.524, 0.0], [-9.567, 5.524, 0.0], [0.0, 0.0, 46.726]], "sites_fractional": [["Ga", 0.0017, 0.5024, 0.6015], ["Ga", 0.1684, 0.8321, 0.596], ["Ga", 0.0053, 0.0004, 0.5988], ["Ga", 0.1646, 0.3301, 0.5995], ["Ga", 0.3369, 0.6624, 0.603], ["Ga", 0.3354, 0.167, 0.5965], ["Ga", 0.5022, 0.4957, 0.603], ["Ga", 0.6712, 0.8383, 0.6028], ["Ga", 0.4977, 0.9966, 0.6003], ["Ga", 0.6694, 0.3347, 0.5997], ["Ga", 0.8362, 0.667, 0.6], ["Ga", 0.8326, 0.1662, 0.6001], ["N", 0.1732, 0.6652, 0.5867], ["N", 0.3352, 0.9981, 0.5847], ["N", 0.1686, 0.1685, 0.585], ["N", 0.3361, 0.4966, 0.5881], ["N", 0.5014, 0.8311, 0.5879], ["N", 0.5038, 0.3362, 0.586], ["N", 0.6662, 0.6671, 0.5892], ["N", 0.8362, 1.0, 0.5867], ["N", 0.6639, 0.164, 0.587], ["N", 0.8369, 0.5013, 0.5859], ["N", 0.0013, 0.833, 0.5851], ["N", 0.9999, 0.3353, 0.5872], ["Ga", 0.1679, 0.6653, 0.545], ["Ga", 0.3343, 0.9998, 0.5437], ["Ga", 0.1665, 0.1671, 0.544], ["Ga", 0.3343, 0.4998, 0.5458], ["Ga", 0.4999, 0.8326, 0.5458], ["Ga", 0.5014, 0.3351, 0.5447], ["Ga", 0.6661, 0.6668, 0.5461], ["Ga", 0.8331, 0.9996, 0.5452], ["Ga", 0.6659, 0.1662, 0.5452], ["Ga", 0.8344, 0.5004, 0.5449], ["Ga", 0.9995, 0.8333, 0.5441], ["Ga", 0.9998, 0.334, 0.5453], ["N", 0.0, 0.5, 0.5312], ["N", 0.1667, 0.8333, 0.5312], ["N", 0.0, 0.0, 0.5312], ["N", 0.1667, 0.3333, 0.5312], ["N", 0.3333, 0.6667, 0.5312], ["N", 0.3333, 0.1667, 0.5312], ["N", 0.5, 0.5, 0.5312], ["N", 0.6667, 0.8333, 0.5312], ["N", 0.5, 0.0, 0.5312], ["N", 0.6667, 0.3333, 0.5312], ["N", 0.8333, 0.6667, 0.5312], ["N", 0.8333, 0.1667, 0.5312], ["Ga", 0.0, 0.5, 0.4893], ["Ga", 0.1667, 0.8333, 0.4893], ["Ga", 0.0, 0.0, 0.4893], ["Ga", 0.1667, 0.3333, 0.4893], ["Ga", 0.3333, 0.6667, 0.4893], ["Ga", 0.3333, 0.1667, 0.4893], ["Ga", 0.5, 0.5, 0.4893], ["Ga", 0.6667, 0.8333, 0.4893], ["Ga", 0.5, 0.0, 0.4893], ["Ga", 0.6667, 0.3333, 0.4893], ["Ga", 0.8333, 0.6667, 0.4893], ["Ga", 0.8333, 0.1667, 0.4893], ["N", 0.1667, 0.6667, 0.4756], ["N", 0.3333, 1.0, 0.4756], ["N", 0.1667, 0.1667, 0.4756], ["N", 0.3333, 0.5, 0.4756], ["N", 0.5, 0.8333, 0.4756], ["N", 0.5, 0.3333, 0.4756], ["N", 0.6667, 0.6667, 0.4756], ["N", 0.8333, 1.0, 0.4756], ["N", 0.6667, 0.1667, 0.4756], ["N", 0.8333, 0.5, 0.4756], ["N", 0.0, 0.8333, 0.4756], ["N", 1.0, 0.3333, 0.4756], ["Ga", 0.1667, 0.6667, 0.4337], ["Ga", 0.3333, 1.0, 0.4337], ["Ga", 0.1667, 0.1667, 0.4337], ["Ga", 0.3333, 0.5, 0.4337], ["Ga", 0.5, 0.8333, 0.4337], ["Ga", 0.5, 0.3333, 0.4337], ["Ga", 0.6667, 0.6667, 0.4337], ["Ga", 0.8333, 1.0, 0.4337], ["Ga", 0.6667, 0.1667, 0.4337], ["Ga", 0.8333, 0.5, 0.4337], ["Ga", 0.0, 0.8333, 0.4337], ["Ga", 1.0, 0.3333, 0.4337], ["N", 0.0, 0.5, 0.42], ["N", 0.1667, 0.8333, 0.42], ["N", 0.0, 0.0, 0.42], ["N", 0.1667, 0.3333, 0.42], ["N", 0.3333, 0.6667, 0.42], ["N", 0.3333, 0.1667, 0.42], ["N", 0.5, 0.5, 0.42], ["N", 0.6667, 0.8333, 0.42], ["N", 0.5, 0.0, 0.42], ["N", 0.6667, 0.3333, 0.42], ["N", 0.8333, 0.6667, 0.42], ["N", 0.8333, 0.1667, 0.42], ["Ga", 0.0, 0.5, 0.3781], ["Ga", 0.1667, 0.8333, 0.3781], ["Ga", 0.0, 0.0, 0.3781], ["Ga", 0.1667, 0.3333, 0.3781], ["Ga", 0.3333, 0.6667, 0.3781], ["Ga", 0.3333, 0.1667, 0.3781], ["Ga", 0.5, 0.5, 0.3781], ["Ga", 0.6667, 0.8333, 0.3781], ["Ga", 0.5, 0.0, 0.3781], ["Ga", 0.6667, 0.3333, 0.3781], ["Ga", 0.8333, 0.6667, 0.3781], ["Ga", 0.8333, 0.1667, 0.3781], ["N", 0.1667, 0.6667, 0.3644], ["N", 0.3333, 1.0, 0.3644], ["N", 0.1667, 0.1667, 0.3644], ["N", 0.3333, 0.5, 0.3644], ["N", 0.5, 0.8333, 0.3644], ["N", 0.5, 0.3333, 0.3644], ["N", 0.6667, 0.6667, 0.3644], ["N", 0.8333, 1.0, 0.3644], ["N", 0.6667, 0.1667, 0.3644], ["N", 0.8333, 0.5, 0.3644], ["N", 0.0, 0.8333, 0.3644], ["N", 1.0, 0.3333, 0.3644], ["H", 0.3333, 1.0, 0.3426], ["H", 0.1667, 0.1667, 0.3426], ["H", 0.3333, 0.5, 0.3426], ["H", 0.5, 0.8333, 0.3426], ["H", 0.6667, 0.6667, 0.3426], ["H", 0.6667, 0.1667, 0.3426], ["H", 0.8333, 0.5, 0.3426], ["H", 0.0, 0.8333, 0.3426], ["H", 1.0, 0.3333, 0.3426], ["Ga", 0.9948, 0.5039, 0.0003], ["Ga", 0.1664, 0.8336, 0.0036], ["Ga", 0.9994, 0.0023, 0.9995], ["Ga", 0.1707, 0.333, 0.9982], ["Ga", 0.3317, 0.6665, 0.0021], ["Ga", 0.3299, 0.1646, 0.0009], ["Ga", 0.4979, 0.5012, 0.001], ["Ga", 0.6722, 0.8375, 0.9988], ["Ga", 0.4964, 0.0039, 0.0003], ["Ga", 0.6683, 0.3353, 0.0003], ["Ga", 0.829, 0.6655, 0.0012], ["Ga", 0.8284, 0.1632, 0.9989], ["N", 0.1637, 0.6643, 0.0154], ["N", 0.3322, 0.0013, 0.0156], ["N", 0.1647, 0.1677, 0.0142], ["N", 0.3306, 0.4986, 0.0143], ["N", 0.5026, 0.8369, 0.0121], ["N", 0.4992, 0.3333, 0.0129], ["N", 0.664, 0.6692, 0.0145], ["N", 0.834, 0.002, 0.0138], ["N", 0.6662, 0.1677, 0.014], ["N", 0.8309, 0.501, 0.015], ["N", 0.997, 0.8342, 0.0133], ["N", 0.9997, 0.3343, 0.0104], ["Ga", 0.166, 0.6658, 0.0564], ["Ga", 0.3339, 0.0008, 0.0564], ["Ga", 0.1662, 0.167, 0.0555], ["Ga", 0.3325, 0.499, 0.0557], ["Ga", 0.5013, 0.8345, 0.0549], ["Ga", 0.5001, 0.3333, 0.0552], ["Ga", 0.6662, 0.6674, 0.0557], ["Ga", 0.8334, 0.0002, 0.0553], ["Ga", 0.6669, 0.1669, 0.0555], ["Ga", 0.833, 0.5001, 0.0561], ["Ga", 0.9991, 0.8338, 0.0555], ["Ga", 0.0003, 0.3333, 0.0543], ["N", 0.0, 0.5, 0.0693], ["N", 0.1667, 0.8333, 0.0693], ["N", 0.0, 0.0, 0.0693], ["N", 0.1667, 0.3333, 0.0693], ["N", 0.3333, 0.6667, 0.0693], ["N", 0.3333, 0.1667, 0.0693], ["N", 0.5, 0.5, 0.0693], ["N", 0.6667, 0.8333, 0.0693], ["N", 0.5, 0.0, 0.0693], ["N", 0.6667, 0.3333, 0.0693], ["N", 0.8333, 0.6667, 0.0693], ["N", 0.8333, 0.1667, 0.0693], ["Ga", 0.0, 0.5, 0.1112], ["Ga", 0.1667, 0.8333, 0.1112], ["Ga", 0.0, 0.0, 0.1112], ["Ga", 0.1667, 0.3333, 0.1112], ["Ga", 0.3333, 0.6667, 0.1112], ["Ga", 0.3333, 0.1667, 0.1112], ["Ga", 0.5, 0.5, 0.1112], ["Ga", 0.6667, 0.8333, 0.1112], ["Ga", 0.5, 0.0, 0.1112], ["Ga", 0.6667, 0.3333, 0.1112], ["Ga", 0.8333, 0.6667, 0.1112], ["Ga", 0.8333, 0.1667, 0.1112], ["N", 0.1667, 0.6667, 0.1249], ["N", 0.3333, 1.0, 0.1249], ["N", 0.1667, 0.1667, 0.1249], ["N", 0.3333, 0.5, 0.1249], ["N", 0.5, 0.8333, 0.1249], ["N", 0.5, 0.3333, 0.1249], ["N", 0.6667, 0.6667, 0.1249], ["N", 0.8333, 1.0, 0.1249], ["N", 0.6667, 0.1667, 0.1249], ["N", 0.8333, 0.5, 0.1249], ["N", 0.0, 0.8333, 0.1249], ["N", 1.0, 0.3333, 0.1249], ["Ga", 0.1667, 0.6667, 0.1667], ["Ga", 0.3333, 1.0, 0.1667], ["Ga", 0.1667, 0.1667, 0.1667], ["Ga", 0.3333, 0.5, 0.1667], ["Ga", 0.5, 0.8333, 0.1667], ["Ga", 0.5, 0.3333, 0.1667], ["Ga", 0.6667, 0.6667, 0.1667], ["Ga", 0.8333, 1.0, 0.1667], ["Ga", 0.6667, 0.1667, 0.1667], ["Ga", 0.8333, 0.5, 0.1667], ["Ga", 0.0, 0.8333, 0.1667], ["Ga", 1.0, 0.3333, 0.1667], ["N", 0.0, 0.5, 0.1804], ["N", 0.1667, 0.8333, 0.1804], ["N", 0.0, 0.0, 0.1804], ["N", 0.1667, 0.3333, 0.1804], ["N", 0.3333, 0.6667, 0.1804], ["N", 0.3333, 0.1667, 0.1804], ["N", 0.5, 0.5, 0.1804], ["N", 0.6667, 0.8333, 0.1804], ["N", 0.5, 0.0, 0.1804], ["N", 0.6667, 0.3333, 0.1804], ["N", 0.8333, 0.6667, 0.1804], ["N", 0.8333, 0.1667, 0.1804], ["Ga", 0.0, 0.5, 0.2223], ["Ga", 0.1667, 0.8333, 0.2223], ["Ga", 0.0, 0.0, 0.2223], ["Ga", 0.1667, 0.3333, 0.2223], ["Ga", 0.3333, 0.6667, 0.2223], ["Ga", 0.3333, 0.1667, 0.2223], ["Ga", 0.5, 0.5, 0.2223], ["Ga", 0.6667, 0.8333, 0.2223], ["Ga", 0.5, 0.0, 0.2223], ["Ga", 0.6667, 0.3333, 0.2223], ["Ga", 0.8333, 0.6667, 0.2223], ["Ga", 0.8333, 0.1667, 0.2223], ["N", 0.1667, 0.6667, 0.236], ["N", 0.3333, 1.0, 0.236], ["N", 0.1667, 0.1667, 0.236], ["N", 0.3333, 0.5, 0.236], ["N", 0.5, 0.8333, 0.236], ["N", 0.5, 0.3333, 0.236], ["N", 0.6667, 0.6667, 0.236], ["N", 0.8333, 1.0, 0.236], ["N", 0.6667, 0.1667, 0.236], ["N", 0.8333, 0.5, 0.236], ["N", 0.0, 0.8333, 0.236], ["N", 1.0, 0.3333, 0.236], ["H", 0.3333, 1.0, 0.2579], ["H", 0.1667, 0.1667, 0.2579], ["H", 0.3333, 0.5, 0.2579], ["H", 0.5, 0.8333, 0.2579], ["H", 0.6667, 0.6667, 0.2579], ["H", 0.6667, 0.1667, 0.2579], ["H", 0.8333, 0.5, 0.2579], ["H", 0.0, 0.8333, 0.2579], ["H", 1.0, 0.3333, 0.2579], ["O", 0.2254, 0.6889, 0.7881], ["O", 0.7004, 0.3416, 0.9614], ["O", 0.7007, 0.3735, 0.7565], ["O", 0.4487, 0.962, 0.6401], ["Zr", 0.4237, 0.7766, 0.7733], ["O", 0.8665, 0.0055, 0.7467], ["Zr", 0.3191, 0.4629, 0.6704], ["Ge", 0.3585, 0.2268, 0.7037], ["O", 0.3372, 0.6075, 0.8859], ["O", 0.8004, 0.8987, 0.8915], ["O", 0.4778, 0.0309, 0.9079], ["O", 0.6703, 0.8719, 0.642], ["O", 0.2022, 0.7721, 0.9164], ["O", 0.2951, 0.1322, 0.9624], ["Zr", 0.8039, 0.512, 0.93], ["O", 0.694, 0.6048, 0.9134], ["Ge", 0.4737, 0.5929, 0.7293], ["Zr", 0.2318, 0.8974, 0.7186], ["O", 0.69, 0.3593, 0.6379], ["O", 0.079, 0.9214, 0.7351], ["O", 0.1776, 0.2543, 0.8498], ["O", 0.9295, 0.5108, 0.7933], ["O", 0.8049, 0.7735, 0.7161], ["Ge", 0.0938, 0.5689, 0.809], ["Zr", 0.3175, 0.5046, 0.929], ["O", 0.7348, 0.3866, 0.8526], ["O", 0.2115, 0.3256, 0.9585], ["Zr", 0.8462, 0.3379, 0.8789], ["Ge", 0.0782, 0.1517, 0.6593], ["O", 0.8499, 0.198, 0.7812], ["O", 0.4279, 0.2788, 0.7746], ["O", 0.3548, 0.9036, 0.7505], ["O", 0.035, 0.0114, 0.6373], ["Zr", 0.3026, 0.9762, 0.9339], ["O", 0.4996, 0.4673, 0.6444], ["O", 0.695, 0.3279, 0.9088], ["Zr", 0.4225, 0.09, 0.7752], ["O", 0.1274, 0.4269, 0.8123], ["O", 0.3614, 0.6412, 0.6421], ["Ge", 0.317, 0.0006, 0.6511], ["Zr", 0.1667, 0.637, 0.8808], ["O", 0.9421, 0.5369, 0.8993], ["O", 0.2985, 0.6441, 0.9634], ["O", 0.6382, 0.9878, 0.6868], ["O", 0.1473, 0.521, 0.9233], ["O", 0.9871, 0.9211, 0.8456], ["O", 0.5041, 0.2592, 0.6832], ["O", 0.0745, 0.6194, 0.8428], ["Ge", 0.4701, 0.9538, 0.8737], ["O", 0.9115, 0.8271, 0.7814], ["O", 0.5837, 0.1045, 0.8534], ["O", 0.3549, 0.1168, 0.7315], ["O", 0.1677, 0.8404, 0.6369], ["Zr", 0.714, 0.1011, 0.8121], ["O", 0.2035, 0.0583, 0.9149], ["Ge", 0.1573, 0.6571, 0.9468], ["O", 0.4035, 0.413, 0.7091], ["Zr", 0.8582, 0.0357, 0.9263], ["Zr", 0.0648, 0.9618, 0.8061], ["O", 0.484, 0.0371, 0.9618], ["O", 0.7231, 0.515, 0.6884], ["O", 0.0272, 0.5466, 0.64], ["Zr", 0.5447, 0.6872, 0.8821], ["O", 0.3023, 0.8392, 0.8642], ["O", 0.986, 0.4282, 0.7381], ["O", 0.7847, 0.1538, 0.9055], ["Ge", 0.1415, 0.4289, 0.7308], ["O", 0.5167, 0.6856, 0.9243], ["O", 0.0194, 0.7223, 0.6886], ["O", 0.539, 0.766, 0.7426], ["O", 0.3154, 0.8152, 0.6905], ["O", 0.7159, 0.8402, 0.9591], ["O", 0.0649, 0.4125, 0.8738], ["O", 0.0447, 0.1734, 0.9162], ["O", 0.9146, 0.6284, 0.7396], ["O", 0.1885, 0.8236, 0.9651], ["O", 0.8659, 0.6865, 0.6386], ["O", 0.1059, 0.2666, 0.7436], ["Ge", 0.067, 0.3232, 0.8427], ["O", 0.1682, 0.4524, 0.6942], ["Ge", 0.0127, 0.6866, 0.6517], ["O", 0.4581, 0.5096, 0.8506], ["O", 0.4193, 0.2387, 0.855], ["Ge", 0.1625, 0.1539, 0.9407], ["Ge", 0.8245, 0.896, 0.8539], ["O", 0.6332, 0.5049, 0.8054], ["Ge", 0.7727, 0.0327, 0.6627], ["O", 0.495, 0.6852, 0.8033], ["Ge", 0.8838, 0.4767, 0.7577], ["Ge", 0.5849, 0.4277, 0.7704], ["Ge", 0.649, 0.6654, 0.9451], ["Ge", 0.6055, 0.4058, 0.6621], ["O", 0.1589, 0.3164, 0.6395], ["O", 0.351, 0.3759, 0.902], ["O", 0.5366, 0.9737, 0.7905], ["Zr", 0.6538, 0.1677, 0.936], ["O", 0.2242, 0.2337, 0.6824], ["O", 0.5915, 0.5605, 0.7495], ["O", 0.2619, 0.0235, 0.6841], ["O", 0.5634, 0.866, 0.8723], ["O", 0.0044, 0.0294, 0.9602], ["O", 0.4688, 0.6447, 0.6923], ["O", 0.9855, 0.5521, 0.9615], ["Ge", 0.8535, 0.6515, 0.7067], ["Ge", 0.5729, 0.6076, 0.8204], ["O", 0.4955, 0.5266, 0.962], ["O", 0.0546, 0.1258, 0.7949], ["Ge", 0.97, 0.1568, 0.7664], ["O", 0.8307, 0.1699, 0.6387], ["O", 0.3444, 0.1514, 0.6347], ["Zr", 0.4714, 0.8138, 0.6721], ["O", 0.6937, 0.7134, 0.8484], ["O", 0.7879, 0.6402, 0.9627], ["O", 0.7668, 0.9675, 0.8278], ["O", 0.26, 0.0049, 0.799], ["O", 0.5914, 0.2159, 0.8059], ["Ge", 0.9091, 0.874, 0.7452], ["O", 0.8807, 0.2314, 0.8433], ["Ge", 0.3441, 0.3394, 0.8655], ["O", 0.3045, 0.5515, 0.7461], ["O", 0.9313, 0.0873, 0.6815], ["O", 0.7888, 0.126, 0.9599], ["Ge", 0.5739, 0.258, 0.841]]}, "definitions": "The barrier for holes is the channel's valence edge less the insulator's, and that for electrons is the insulator's conduction edge less the channel's. By our own rule, the glass's valence edge passes over one filled level for every 20 anions, which in oxides usually puts it 0.2 to 0.7 eV under the highest, and with nitrogen can put it further. Its conduction edge passes over up to as many empty levels that are spread over fewer than ten atoms.", "run_times": ["r²SCAN and HSE06 on the channel's crystal (4 atoms): 11 s on 16 vCPUs (Intel Xeon).", "melt, quench and vibrations of the glass with PET-MAD, 6 runs (105 atoms): 1,312 to 3,438 s each on 4 vCPUs (AMD EPYC, Intel Xeon).", "r²SCAN relaxation of the glass in the DFT code, 6 runs (105 atoms): 125 to 722 s each on 16 vCPUs (AMD EPYC, Intel Xeon).", "levels of the glass in the DFT code, once with HSE06 and twice with dielectric-dependent PBE0, 6 runs (105 atoms): 249 to 643 s each on 16 vCPUs (AMD EPYC, Intel Xeon).", "melt and quench of the insulator on the channel with PET-MAD, 10 runs (291 atoms): 781 to 3,903 s each on 16 vCPUs (AMD EPYC, Intel Xeon).", "r²SCAN relaxation of the stack in the DFT code, 10 runs (381 atoms): 329 to 921 s each on 16 vCPUs (AMD EPYC, Intel Xeon)."]}